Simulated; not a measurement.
{"formula": "Ba2NdRuO6", "space_group": "Fm-3m", "property": "band gap", "method": {"name": "HSE06, without phonons or spin–orbit coupling", "program": "our DFT code", "known_error": "In our one test on a magnet of a 4d or 5d metal HSE06's gap was about 2 eV wider than the measured one, and in 44 magnetic insulators of 3d metals it missed by 0.7 eV on average."}, "notes": ["Whether the gap is direct is judged in the zone of the magnetic cell, which is twice as large as the crystal's primitive cell and folds its bands.", "Real 4f levels can lie within the gap, and absorb light below it.", "The remaining notes are on the crystal's structure and ground state.", "Nd is calculated as trivalent, with its 4f electrons held in the core, so their moment and levels are left out. Its PAW file is pslibrary's, regenerated with an added f projector that was set by agreement with VASP.", "r²SCAN can choose the wrong magnetic order, or give one to a crystal that really has none."], "caution": "The crystal's structure or ground state is in some doubt; see the notes after the results.", "values": {"band_gap_eV": 2.25, "gap_type": "indirect", "least_direct_gap_eV": 2.42}, "structure": {"cell": {"a": 8.516}, "sites": [["Ba", "8c", 0.25, 0.25, 0.25], ["Nd", "4a", 0, 0, 0], ["Ru", "4b", 0.5, 0.5, 0.5], ["O", "24e", 0.2708, 0, 0]], "relaxed_in": "r²SCAN", "starting_structure": "a calculated one from the Materials Project"}, "ground_state": {"method": "r²SCAN", "program": "our DFT code", "energy_above_hull_meV_per_atom": 0, "band_gap_eV": 0.99, "magnetic_order_without_4f_moments": "antiferromagnetic"}, "notes_on_the_results": {"notes": ["The remaining notes are on the crystal's structure and ground state.", "The ground state leaves out spin–orbit coupling, which is strong on Ru, and can change or remove the moments, and with them the order and any gap."]}, "run_times": {"this_property": ["Our DFT code, HSE06 single point with band energies (20 atoms, 32 k-points, bands at 1 k-point, spin-polarised): 2.8 min on 16 vCPUs (AMD EPYC)."]}}